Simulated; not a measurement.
{"formula": "Ba2YCu3O6F", "space_group": "Pmmm", "property": "electric field gradients and quadrupole couplings", "method": {"name": "r²SCAN+U (U = 3 eV on Cu)", "program": "dft", "known_error": "In our tests on 74 crystals, none a known magnet or with a U, 83 quadrupole couplings lay typically 10% from the measured ones, but small ones can be far off, and in four salts with nearly degenerate d orbitals Fe's Mössbauer splittings were mostly 1.6 to 3 times too large."}, "notes": ["The gradients are for atoms at rest. Vzz is the tensor's principal value of largest size. A coupling is the size of eQVzz/h, for the isotope's tabulated quadrupole moment Q (Stone, IAEA, INDC(NDS)-0833, 2021). A site's number counts its element's sites in the structure's order.", "The gradients are those of the magnetic state, whose order, uneven filling of the orbitals or slight distortion can give a site a gradient or an asymmetry that the structure's symmetry forbids. Where it makes a site's atoms differ, the largest is given. An NQR line leaves out the hyperfine field of that order, which would split it.", "The remaining notes are on the crystal's structure and ground state.", "In our tests on ten oxides and oxychlorides of divalent Cu, the gap in r²SCAN with a U missed measured ones by 0.4 eV on average, and was from 1.0 too narrow to 0.4 too wide.", "r²SCAN+U can choose the wrong magnetic order, or give one to a crystal that really has none."], "caution": "The crystal's structure or ground state is in some doubt; see the notes after the results.", "values": {"sites": {"Ba": {"Vzz_1e21_V_per_m2": 13.0, "asymmetry": 0.07, "isotope": "137Ba", "quadrupole_coupling_size_MHz": 73.9, "highest_NQR_line_MHz": 37.0}, "Y": {"Vzz_1e21_V_per_m2": 2.16, "asymmetry": 0.33}, "Cu1": {"Vzz_1e21_V_per_m2": 10.1, "asymmetry": 0.01, "Vzz_axis": "along b (towards a neighbouring F)", "isotope": "63Cu", "quadrupole_coupling_size_MHz": 53.6, "highest_NQR_line_MHz": 26.8}, "Cu2": {"Vzz_1e21_V_per_m2": -9.34, "asymmetry": 0.15, "Vzz_axis": "along c", "isotope": "63Cu", "quadrupole_coupling_size_MHz": 49.7, "highest_NQR_line_MHz": 24.9}, "O1": {"Vzz_1e21_V_per_m2": 9.69, "asymmetry": 0.21, "isotope": "17O", "quadrupole_coupling_size_MHz": 6.0, "highest_NQR_line_MHz": 1.78}, "O2": {"Vzz_1e21_V_per_m2": 9.78, "asymmetry": 0.21, "isotope": "17O", "quadrupole_coupling_size_MHz": 6.06, "highest_NQR_line_MHz": 1.8}, "O3": {"Vzz_1e21_V_per_m2": 8.91, "asymmetry": 0.43, "isotope": "17O", "quadrupole_coupling_size_MHz": 5.51, "highest_NQR_line_MHz": 1.6}, "F": {"Vzz_1e21_V_per_m2": 11.9, "asymmetry": 0.49}}}, "structure": {"cell": {"a": 3.808, "b": 3.944, "c": 11.876}, "sites": [["Ba", "2q", 0, 0, 0.3037], ["Y", "1a", 0, 0, 0], ["Cu", "1h", 0.5, 0.5, 0.5], ["Cu", "2t", 0.5, 0.5, 0.1385], ["O", "2r", 0, 0.5, 0.1191], ["O", "2s", 0.5, 0, 0.1212], ["O", "2t", 0.5, 0.5, 0.3436], ["F", "1d", 0.5, 0, 0.5]], "relaxed_in": "r²SCAN+U (U = 3 eV on Cu)", "starting_structure": "a calculated one from the Alexandria database"}, "ground_state": {"method": "r²SCAN+U", "program": "dft", "energy_above_hull_meV_per_atom": 64, "magnetic_order": "antiferromagnetic"}, "notes_on_the_results": {"notes": ["By Löwdin's projections, Cu1's d orbitals hold 9.30 electrons, and dxy + dx²−y² − (dxz + dyz)/2 − dz² is +0.21, with z along the axis of Vzz; Cu2's d orbitals hold 9.32 electrons, and dxy + dx²−y² − (dxz + dyz)/2 − dz² is −0.55, with z along the axis of Vzz. These counts move charge from anions to cations, so they compare only between sites with like neighbours, and to about 0.03 electron. A positive imbalance makes Vzz more positive, but uneven p orbitals, which aren't counted, often outweigh it.", "The remaining notes are on the crystal's structure and ground state.", "The electrons with a U may settle in several states, and this is the lowest that a search found in this cell."]}, "run_times": {"this_property": ["r²SCAN+U single point with electric field gradients (26 atoms, 100 k-points, spin-polarised): 25 s on 16 vCPUs (AMD EPYC).", "r²SCAN+U single point (26 atoms, 100 k-points, spin-polarised): 35 s on 16 vCPUs (AMD EPYC).", "Together these used 16 vCPU-minutes."]}}